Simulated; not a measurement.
{"formula": "TaCo2B2", "space_group": "Cmc2_1", "property": "electric field gradients and quadrupole couplings", "method": {"name": "r²SCAN", "program": "dft", "known_error": "In our tests on 74 crystals, none a known magnet or with a U, 83 quadrupole couplings lay typically 10% from the measured ones, but small ones can be far off, and in four salts with nearly degenerate d orbitals Fe's Mössbauer splittings were mostly 1.6 to 3 times too large."}, "notes": ["The gradients are for atoms at rest. Vzz is the tensor's principal value of largest size. A coupling is the size of eQVzz/h, for the isotope's tabulated quadrupole moment Q (Stone, IAEA, INDC(NDS)-0833, 2021). A site's number counts its element's sites in the structure's order.", "Spin–orbit coupling is left out, which can move the gradients at and beside Ta. In our tests it moved some heavy elements' by next to nothing, and Bi's in Bi₂Se₃ by over half.", "The remaining notes are on the crystal's structure and ground state.", "r²SCAN puts the magnetic metals Cr, Fe and Co too low in energy beside many of their compounds, so one that has been made can seem unstable, most of all where that element is among its competing phases."], "caution": "Some of these results are doubtful; see the notes after them.", "structure": {"cell": {"a": 3.192, "b": 9.493, "c": 6.292}, "sites": [["Ta", "4a", 0, 0.0855, 0], ["Co", "4a", 0, 0.1926, 0.3866], ["Co", "4a", 0, 0.3847, 0.1468], ["B", "4a", 0, 0.2548, 0.6958], ["B", "4a", 0, 0.4326, 0.8133]], "relaxed_in": "r²SCAN", "starting_structure": "a calculated one from the Alexandria database"}, "values": {"sites": {"Ta": {"Vzz_1e21_V_per_m2": 5.36, "asymmetry": 0.12, "isotope": "181Ta", "quadrupole_coupling_size_MHz": 411, "highest_NQR_line_MHz": 87.9}, "Co1": {"Vzz_1e21_V_per_m2": -1.25, "asymmetry": 0.44, "isotope": "59Co", "quadrupole_coupling_size_MHz": 12.7, "highest_NQR_line_MHz": 2.67}, "Co2": {"Vzz_1e21_V_per_m2": -2.63, "asymmetry": 0.04, "isotope": "59Co", "quadrupole_coupling_size_MHz": 26.7, "highest_NQR_line_MHz": 5.72}, "B1": {"Vzz_1e21_V_per_m2": 0.51, "asymmetry": 0.2, "Vzz_axis": "at 39° to its shortest bond (to B)", "isotope": "11B", "quadrupole_coupling_size_MHz": 0.501, "highest_NQR_line_MHz": 0.252}, "B2": {"Vzz_1e21_V_per_m2": -0.49, "asymmetry": 1.0, "isotope": "11B", "quadrupole_coupling_size_MHz": 0.483, "highest_NQR_line_MHz": 0.278}}}, "ground_state": {"method": "r²SCAN", "program": "dft", "energy_above_hull_meV_per_atom": 44, "magnetic_order": "antiferromagnetic", "kind_of_order_is_decided_in_this_method": false}, "notes_on_the_results": {"notes": ["By Löwdin's projections, B1's p orbital along the axis of Vzz holds 0.91 electrons, and the two across it 0.97 each on average; B2's p orbital along the axis of Vzz holds 0.97 electrons, and the two across it 0.92 each on average. These counts move charge from anions to cations, so they compare only between sites with like neighbours, and to about 0.03 electron. In our tests an imbalance of under 0.2 electron followed the gradient poorly.", "At Ta, Co1 and Co2, a coarser mesh of k-points may change the gradient by up to a quarter, or by 0.04 × 10²¹ V/m² where it is small.", "The gradients are those of the magnetic state, whose order, uneven filling of the orbitals or slight distortion can give a site a gradient or an asymmetry that the structure's symmetry forbids. Where it makes a site's atoms differ, the largest is given. Vzz runs from −1.25 to −1.19 at Co1 and from −2.63 to −2.47 at Co2. An NQR line leaves out the hyperfine field of that order, which would split it.", "Where the asymmetry is near 1, Vzz's sign and axis say little.", "The remaining notes are on the crystal's structure and ground state.", "Another structure of this formula, one from OQMD in space group I4/mmm, lies 40 meV per atom below the crystal.", "The magnetic order is undecided, since the lowest states are too close to rank with confidence. DFT often gives a metal weak moments that the real one lacks, so this one's may not be real."]}, "run_times": {"this_property": ["r²SCAN single point with electric field gradients, 2 runs (20 atoms, spin-polarised): 8.2 min (1,050 k-points) and 8.7 min (540 k-points) on 16 vCPUs (Intel Xeon).", "r²SCAN single point (20 atoms, 480 k-points, spin-polarised): 5.0 min on 16 vCPUs (Intel Xeon).", "Together these used 5.8 vCPU-hours."]}}